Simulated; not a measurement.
{"film": "amorphous Ga–Zn oxide (Ga:Zn = 1:1)", "defect": "one added H", "method": "Plane-wave PAW DFT in VASP 6.6.1, with the potentials In_d, Ga_d_GW, Zn, O and H, at 450 eV, in a periodic amorphous cell of about 72 metal atoms, made self-consistent at the one k-point (¼, ¼, ¼). Each run begins with a rough one in PBEsol, which in a charged cell gives a BRMIX warning, as it starts from neutral atoms. Every run is a single point at a structure that r²SCAN relaxed in our DFT code, in a cell that a learned potential had quenched. A defect's structure is a minimum from a search about one site. It needn't be the lowest there, nor its charge the stable one. The cell has one defect for about 100 O, and a uniform background cancels any charge. Its O are matched to the perfect film's by the least movement, which also names any vacant site, and a distance from the defect is from the nearest of that site and its H. r²SCAN and LAK are meta-GGAs, and HSE06 is a screened hybrid. A quadrupole coupling, as NMR sees it, is C_Q = eQV_zz/h, where V_zz is the largest principal value in size of the electric field gradient at the nucleus, with the atoms at rest and no spin. η is that tensor's asymmetry, from 0 to 1, and near 1 the sign of C_Q means little. Q is 2.85783 for ²H, −25.58 for ¹⁷O, 772 for ¹¹⁵In, 107 for ⁷¹Ga and 122 for ⁶⁷Zn, in mb (Pyykkö, Mol. Phys. 116, 1328, 2018), the last good to 8%. The cores are frozen, so their polarisation is left out. The atoms described are any H, any hydroxyl's O, the nearest metal to any H on metal and, where electrons are trapped, the nearby metal or pair of metals whose spheres gain most s electrons in r²SCAN. Beside an H, those must also match the metals that hold the electrons in our DFT code. If that leaves no O or no metal, the most changed one is added, which is that within 4 Å whose 1s level the defect moves most, up or down. In, Ga and Zn count as bonded to O within 2.65, 2.35 and 2.5 Å, and to H within 2.45, 2.2 and 2.25, and H to O within 1.3.", "film's_making": "The film is modelled by 8 cubic, periodic and stoichiometric cells of 162 atoms, with no surface and no hydrogen of their own. A learned potential cooled each from a melt, at 10 K/ps from 1,900 to 700 K, at no pressure. r²SCAN relaxed the cells to zero pressure, though a cube keeps a shear stress of about 1 GPa, and aged them: it put a vacancy (neutral, and +2) or a proton at each O, or a hydride beside each metal atom, relaxed, undid that and relaxed again, and kept any form that was over 0.04 eV lower with no O–O or metal–metal bond. A wider search can still find lower ones. A sputtered or ALD film isn't made so, and its structure may differ.", "known_errors": "Against PySCF's r²SCAN with all electrons in 11 small molecules, the gradients at In, Ga and Zn were on average 10 to 12% too small with the usual potentials, and 2 to 4% with semicore ones, which free the next s and p shells. With either they were about 4% too small at O, and 3% too large at H. In four cells of amorphous InGaZnO₄, semicore potentials raised In's by 10%, Ga's by 9% and Zn's by 4%. No value here is corrected for that. In five defects' cells with the usual potentials, a cutoff of 600 eV or four k-points moved an element's in r²SCAN by under 1% on average. No larger cell was tried, and no second code has repeated a film.", "lab_check": "Against seven measured couplings of Zn, Ga and O in crystalline oxides and hydroxides, r²SCAN's median miss was 20%, which misses our bar of 15%, LAK's 20% and HSE06's 18%. r²SCAN's were 20 to 26% too small at three Ga, 43% at the one Zn, and up to 17% too large at three O. With semicore potentials, which we tried afterwards, its median miss was 18%. We found none at In or H, or in a film.", "series": "Quadrupole couplings: added H atoms in amorphous Ga–Zn oxide (Ga:Zn = 1:1)", "cell": {"name": "cell 2, site 155", "atoms_with_no_defect": "Ga36 Zn36 O90", "side_Å": 12.53, "film's_density_g/cm³": 5.17}, "charge": "−1", "hydrogen_is": "H on metal", "atoms_within_4_Å_of_the_defect_or_described_below,_by_their_numbers_in_this_cell,_xyz_in_Å": "H 162: 0.00 0.00 0.00; Ga 28: 0.08 1.44 0.60; Zn 65: 2.38 0.05 -0.41; O 133: -1.73 -1.83 -0.27; O 139: 1.83 1.88 -0.01; O 101: 1.77 -0.85 -2.03; O 112: -1.27 2.54 -0.04; O 155: 0.04 1.56 2.43; O 123: -2.47 0.66 -1.43; Ga 10: -2.02 -1.09 -1.90; O 156: 2.59 -0.58 1.43; O 130: 0.35 -2.23 2.14; Ga 15: -1.42 2.12 -2.01; Zn 70: 1.56 0.46 2.83; Zn 66: -0.95 -3.06 0.95; Ga 24: 0.79 -2.40 -2.33; Zn 52: -3.07 -1.25 1.06; Zn 71: 1.17 0.47 -3.42; O 154: -0.61 1.17 -3.41; O 143: -0.77 -1.81 -3.08; Ga 18: 2.14 -2.28 1.92; Zn 69: -3.50 1.31 0.11; Zn 68: -1.85 1.15 3.07; O 110: 0.82 -3.67 -1.00; O 145: -3.47 0.48 1.87", "about_this_form": ["This form came from a search for H on metal, which usually isn't the lowest at this charge: in r²SCAN a hydroxyl beside a metal–metal bond is often lower."], "nuclei": [{"nucleus": "²H of atom 162", "is": "an H on metal", "neighbours_(and_how_many_O_each_metal_has)": "Ga at 1.56 Å (3 O); nearest O at 2.53 and 2.62 Å", "C_Q_MHz": {"r²SCAN": 0.071, "LAK": 0.074, "HSE06": 0.071}, "η": {"r²SCAN": 0.07, "LAK": 0.08, "HSE06": 0.08}}, {"nucleus": "¹⁷O of atom 139", "is": "the most changed O within 4 Å", "neighbours_(and_how_many_O_each_metal_has)": "Ga at 1.83 Å (4 O), Ga at 1.91 Å (3 O), Zn at 1.95 Å (4 O)", "from_the_defect_Å": 2.62, "in_the_perfect_film": "Ga at 1.84 Å (4 O), Ga at 1.87 Å (4 O), Zn at 1.95 Å (4 O)", "moved_from_there_Å": 0.05, "in_the_perfect_film_in_r²SCAN": {"C_Q_MHz": 4.83, "η": 0.69}, "C_Q_MHz": {"r²SCAN": -4.47, "LAK": -4.28, "HSE06": -4.64}, "η": {"r²SCAN": 0.86, "LAK": 0.85, "HSE06": 0.86}}, {"nucleus": "⁷¹Ga of atom 28", "is": "the nearest metal to an H on metal", "neighbours": "O at 1.83, 1.85 and 1.91 Å; H at 1.56 Å; nearest metal Zn at 2.85 Å", "from_the_defect_Å": 1.56, "in_the_perfect_film": "O at 1.76, 1.83, 1.84 and 1.96 Å; nearest metal Ga at 2.73 Å", "moved_from_there_Å": 0.81, "in_the_perfect_film_in_r²SCAN": {"C_Q_MHz": 26.8, "η": 0.66}, "C_Q_MHz": {"r²SCAN": -21.0, "LAK": -20.9, "HSE06": -21.6}, "η": {"r²SCAN": 0.87, "LAK": 0.88, "HSE06": 0.88}}], "other_atoms_within_4_Å": {"columns": "the atom (and its neighbours), its distance from the defect in Å, C_Q in MHz in the perfect film in r²SCAN, the same here in r²SCAN, LAK and HSE06, and η here in r²SCAN", "rows": ["Zn 65 (4 O) 2.41 24.1 22.7 23.1 23.1 0.64", "O 133 (GaZn2) 2.53 4.82 5.50 5.13 5.64 0.70", "O 101 (GaZn3) 2.82 2.87 2.98 2.84 3.05 0.65", "O 112 (Ga3) 2.84 -2.61 -2.05 -1.98 -2.12 0.47", "O 155 (GaZn2) 2.89 4.35 2.44 2.33 2.55 0.28", "O 123 (Ga2Zn) 2.93 4.81 5.01 4.72 5.15 0.46", "Ga 10 (4 O) 2.98 22.2 20.7 20.7 21.5 0.32", "O 156 (GaZn3) 3.01 3.42 3.18 3.04 3.24 0.85", "O 130 (Ga2Zn) 3.11 5.72 5.68 5.36 5.84 0.45", "Ga 15 (5 O) 3.24 23.3 23.7 23.9 24.6 0.48", "Zn 70 (4 O) 3.26 17.1 19.1 19.4 19.3 0.43", "Zn 66 (4 O) 3.34 21.7 22.1 22.4 22.5 0.79", "Ga 24 (4 O) 3.44 -13.5 -13.7 -13.7 -14.4 0.84", "Zn 52 (4 O) 3.48 -13.8 -14.2 -14.5 -15.0 0.85", "Zn 71 (4 O) 3.65 19.2 20.9 21.2 21.4 0.55", "O 154 (GaZn2) 3.65 5.15 5.11 4.83 5.26 0.20", "O 143 (Ga2Zn) 3.66 5.87 5.92 5.57 6.10 0.04", "Ga 18 (4 O) 3.67 24.5 24.6 24.6 25.5 0.39", "Zn 69 (4 O) 3.74 24.9 24.9 25.5 25.7 0.45", "Zn 68 (5 O) 3.76 23.3 25.5 26.1 25.5 0.51", "O 110 (Ga2Zn) 3.89 3.93 4.07 3.90 4.18 0.54", "O 145 (Zn4) 3.97 -2.80 -2.73 -2.61 -2.79 0.47"]}, "run_times": ["r²SCAN ground state, with core levels and field gradients, in VASP, 2 runs (162 to 163 atoms): 400 to 779 s each on 16 vCPUs (AMD EPYC, Intel Xeon).", "LAK ground state, with core levels and field gradients, in VASP (163 atoms): 696 s on 16 vCPUs (AMD EPYC).", "HSE06 ground state, with core levels and field gradients, in VASP (163 atoms): 3,881 s on 16 vCPUs (AMD EPYC)."]}